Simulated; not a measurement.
{"formula": "Ca4Sb2O", "space_group": "I4/mmm", "property": "point defect", "of": {"defect": "Li on Ca's site", "site": ["Ca", "4c", 0, 0.5, 0]}, "method": {"name": "HSE06 supercell at one k-point, with the atoms held where r²SCAN+rVV10 left them after a search in PBEsol, and corrected for its size", "program": "VASP 6.6.1, with our DFT code for the band gap and the permittivities, and pydefect 0.10.1 for the correction"}, "notes": ["Only the nearest neighbours are listed, so longer bonds may be left out.", "A shallow level's depth isn't the hybrid's own, since the model takes its mass and permittivity from the study in r²SCAN.", "The remaining notes are on the crystal's structure and ground state.", "The gap in r²SCAN+rVV10 is typically 20 to 30% too narrow, by our tests.", "With spin–orbit coupling a gap in r²SCAN+rVV10 is usually too narrow, so it needn't be nearer the real one than the gap without."], "caution": "Some of these results are doubtful; see the notes after them.", "values": {"host_band_gap_eV": 1.54, "stable_charges": [0, -1], "transition_levels": [{"charges": "0/-1", "above_valence_band_eV": 0.01, "below_conduction_band_eV": 1.53, "kind": "shallow acceptor"}]}, "structure": {"cell": {"a": 4.668, "c": 16.212}, "sites": [["Ca", "4c", 0, 0.5, 0], ["Ca", "4e", 0, 0, 0.1651], ["Sb", "4e", 0, 0, 0.3607], ["O", "2a", 0, 0, 0]], "relaxed_in": "r²SCAN+rVV10", "starting_structure": "a measured one from the Crystallography Open Database"}, "ground_state": {"method": "r²SCAN+rVV10", "program": "our DFT code", "energy_above_hull_meV_per_atom": 0, "magnetic_order": "none"}, "notes_on_the_results": {"notes": ["Charges from +1 to −1 were calculated, in a supercell of 49 atoms whose images lie 10.4 Å apart. There, at one mean-value k-point, away from Γ, VASP relaxed ten defect structures with PBEsol, and then, with r²SCAN+rVV10, the best at each charge that the defect held. A relaxation stops, often at its first step in the second functional, once it is predicted to gain under 4 meV more in the first or 8 meV in the second, and that gain is counted. One that runs out of steps may have up to 50 meV left. The size correction (after Kumagai and Oba) uses a static permittivity of 17 to 33 by axis. Of two sites it is on the one that is lowest at a charge of −1, by 0.25 eV in PBEsol. Its other charges were started only there, and on another site its levels may differ.", "VASP then ran HSE06 on two of the defect's structures and on the perfect cell, with the atoms held. Those are the states that were stable in r²SCAN or might become so, and the hybrid hasn't tested any other charge. The valence-band top is the perfect cell's highest level, moved by r²SCAN's step from its k-point to the true top, and the gap of 1.5 eV is HSE06's by our DFT code. These values leave out spin–orbit coupling, which narrows the ground state's gap by 0.18 eV.", "As the Fermi level rises through the gap, the defect's charge goes from 0 to −1. (0/−1) is shallow: no deeper state of its hole was found, and a hydrogen-like model with a calculated band mass of 0.44 free-electron masses binds it by roughly 0.013 eV. No positive state was found to be stable in the gap.", "Counting from the valence-band top, the study from r²SCAN+rVV10's energies, in the same gap, has (0/−1) shallow, about 0.013 eV from the valence-band top by a hydrogen-like model.", "At a charge of −1, it has 2 O at 2.32 to 2.34 Å and 4 Sb at 3.27 Å, where Ca had 2 O at 2.33 Å and 4 Sb at 3.25 Å.", "In HSE06 some of the charge is in a band at a charge of 0, so that state is left out.", "These further numbers aren't settled. A state at a charge of 0 isn't counted, since some of the charge is in a band. If it is counted, then by HSE06's own states, at 0 and −1, (0/−1) lies 0.03 eV inside the valence band. The energy of so spread a hole depends on the cell. At its one k-point, the perfect crystal's highest filled level lies 0.25 eV below the valence-band top, and the hole gains up to 0.11 eV by exchange with itself."], "on_the_method": {"known_error": "Only two deep acceptors' levels were checked, which were 0.06 and 0.13 eV deeper than measured."}}, "run_times": {"this_property": ["Our DFT code, r²SCAN single point, 2 runs (7 atoms): 6 s (75 k-points) and 7 s (243 k-points) on 4 vCPUs (Intel Xeon Platinum 8488C).", "Our DFT code, r²SCAN single point with band energies, 5 runs (7 atoms, 75 k-points): from 4 s (bands at 5 k-points) to 8 s (bands at 55 k-points) on 4 vCPUs, summing to 29 s.", "Our DFT code, HSE06 single point with band energies (7 atoms, 147 k-points, bands at 2 k-points): 58 s on 16 vCPUs (AMD EPYC).", "Our DFT code, r²SCAN single point with band energies (7 atoms, 147 k-points, bands at 4 k-points): 7 s on 4 vCPUs (AMD EPYC).", "Our DFT code, r²SCAN DFPT Γ-point phonons, permittivity and Born charges with their ground state (7 atoms, 100 k-points, 600-point k-mesh for the density and further k-points of its own for the field's response): 37 s on 16 vCPUs (AMD EPYC).", "pydefect, finite-size charge corrections, 10 runs: 2 to 3 s each on 4 vCPUs, summing to 25 s.", "Its runs, timed or not, include those on the perfect crystal, and the semilocal search for the defect's structures."]}}